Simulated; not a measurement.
{"formula": "ZnMnCr2O6", "space_group": "R3", "property": "spontaneous polarisation and its reversal", "method": {"name": "r²SCAN+U (U = 1.7 eV on Mn and 1 eV on Cr), with a search for a non-polar structure from which the Berry phase could be followed, at 0 K", "program": "The DFT code, with our own scripts for that search", "known_error": "The error of these figures isn't known, since our tests against measurement counted no such run."}, "notes": ["The search went on to far references, which take a large shear, or a shift of over 1.2 Å for some atom or 0.56 Å as a root mean square.", "Of five far references that were found, DFT was given only the two that a learned potential, PET-OMat, chose after relaxing each itself. No value here is the potential's.", "References were sought only in the crystal's primitive cell. An antipolar order that needs a larger cell wasn't tried, and could lie far lower, even below the crystal.", "The remaining notes are on the crystal's structure and ground state.", "In our tests on oxides, the gap in r²SCAN with a U missed measured ones by 0.5 eV on average, and was about as often too wide as too narrow.", "r²SCAN+U can choose the wrong magnetic order, or give one to a crystal that really has none."], "values": {"spontaneous_polarisation_μC_per_cm2": null, "switching_barrier_upper_bound_meV_per_atom": null, "polar_well_depth_upper_bound_meV_per_atom": null, "ideal_switching_field_upper_bound_MV_per_cm": null}, "structure": {"cell": {"a": 4.999, "c": 13.525}, "sites": [["Zn", "3a", 0, 0, 0], ["Mn", "3a", 0, 0, 0.4803], ["Cr", "3a", 0, 0, 0.2822], ["Cr", "3a", 0, 0, 0.7903], ["O", "9b", 0.0161, 0.2998, 0.3861], ["O", "9b", 0.0205, 0.674, 0.5468]], "relaxed_in": "r²SCAN+U (U = 1.7 eV on Mn and 1 eV on Cr)", "starting_structure": "a calculated one from the Alexandria database"}, "ground_state": {"method": "r²SCAN+U", "program": "dft", "energy_above_hull_meV_per_atom": 48, "magnetic_order": "ferromagnetic"}, "notes_on_the_results": {"notes": ["No polarisation or barrier is given. The reference is a non-polar structure halfway to the reversed crystal, but the electrons' state and its Berry phase couldn't be followed smoothly to it. Each atom is taken straight to a nearby place of its kind in the reversed copy, so routes on which a group turns far, and most on which layers slide, aren't tried.", "Relaxed with its symmetry held, the reference has space group R-3, and came out 68.7 meV per atom above the crystal.", "With its own axes and origin, it has a = 5.026 Å and c = 14.58 Å, with Zn at 3a (0, 0, 0), Mn at 3b (0, 0, 0.5), Cr at 6c (0, 0, 0.1815) and O at 18f (0.0083, 0.364, 0.7644).", "Another reference, in space group R32, lies 173 meV per atom above the crystal. It gives no polarisation, since it came out with no gap, or one under 0.15 eV, which in a magnet may be a failing of the calculation.", "The lowest reference did relax, but we give no depth for the polar well where a calculation on its route failed or is in doubt.", "A far one, in space group P-1, lies 238 meV per atom above the crystal. It gives no polarisation, since its moments aren't the crystal's.", "A far one, in space group C2/m, lies 390 meV per atom above the crystal. It gives no polarisation, since it came out with no gap, or one under 0.15 eV, which in a magnet may be a failing of the calculation."]}, "run_times": {"this_property": ["r²SCAN+U relaxation (10 atoms, 98 k-points, spin-polarised, 8 steps): 20 s on 4 vCPUs (AMD EPYC).", "r²SCAN+U relaxation, 7 runs (10 atoms, spin-polarised): from 7 s (98 k-points, 2 steps) to 36 s (5×5×5 k-mesh, 17 steps) on 16 vCPUs (AMD EPYC), summing to 2.1 min.", "r²SCAN+U single point, 4 runs (10 atoms, spin-polarised): from 9 s (432 k-points) to 20 s (384 k-points) on 16 vCPUs (AMD EPYC), summing to 58 s.", "r²SCAN+U single point with band energies, 5 runs (10 atoms, spin-polarised): from 10 s (432 k-points, bands at 17 k-points) to 24 s (384 k-points, bands at 603 k-points) on 16 vCPUs (AMD EPYC), summing to 82 s.", "r²SCAN+U single point with Berry-phase polarisation, 12 runs (10 atoms, 7×7×7 k-mesh, spin-polarised): 19 to 28 s each on 4 vCPUs (AMD EPYC), summing to 5.0 min.", "The learned potential PET-OMat, screening of polarisation-switching paths (10 atoms, 5 paths): 28 s on 4 vCPUs (AMD EPYC).", "Together these used 94 vCPU-minutes."]}}